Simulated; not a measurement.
{"material": "amorphous Hf₅₃Ta₃₀Ti₁₇ oxide", "family": "amorphous high-κ oxides", "design": {"base": "Hf", "second": "Ta", "second_percent": 30, "third": "Ti", "third_percent": 17, "fourth": null, "fourth_percent": 0, "nitrogen": 0}, "nominal_atomic_percent": {"Hf": 16.83, "O": 68.25, "Ta": 9.52, "Ti": 5.4}, "method": "The learned potential PET-MAD-S 1.6 cooled 6 melts of about 101 atoms (starting temperature 4400 to 4500 K) at 96 to 99 K/ps, with its pressure corrected to DFT's, to 45% of their starting temperature, and then to 300 K in a few ps. r²SCAN+rVV10 then relaxed each glass's atoms and volume at 0 K. Springs kept the hot anions from pairing. So fast a quench leaves more disorder than a real glass has, and the composition may really crystallise or unmix. VASP then calculated the cells in r²SCAN+rVV10 at one k-point, without spin. A cell counts as relaxed if no force is over 0.15 eV/Å. A learned potential proposes how the ions follow a strain or a field, and directions in which it slides are pinned. That can leave one cell's modulus a fifth too high. The moduli are Voigt's averages, an upper bound. Neighbours are counted within 1.32 times the cation's usual distance to its three nearest anions, and their means are over the cations. The mean bond length averages each kind of bond's median. The formation energy is from the elements' crystals and molecules, whose runs had their own cutoff and k-meshes, with no correction. The electrons' responses are plain r²SCAN's. The spectrum is of independent electrons on a finer mesh, with the empty bands raised by HSE06's shift. Tauc's line is fitted where α is 30,000 to 200,000 per cm, and no gap is given where it ends well below the cells' lowest transitions. The index is at 633 nm, from ε∞ in a finite field, with that spectrum's dispersion.", "check_against_measurements": {"summary": "Against measurements on dense films and bulk glasses of oxides and oxynitrides, this method's mean error, and its root-mean-square error in a change, were: density 1% low and 5% (45 cases); Young's modulus 18% low and 21% (29 cases); index 1% high and 3% (34 cases); dielectric constant κ 3% low and 37% (76 cases); Tauc gap 13% low and 23% (31 cases, and 1 with no value). Over amorphous materials of all sorts, they were 1% high and 2% for 50 bond lengths, and 1% high and 13% for 53 coordination numbers. No formation energy or thermal conductivity was compared.", "properties": {"density": {"bar": "met", "least_change_taken_as_resolved": "12%"}, "Young's modulus": {"bar": "missed, with an error in a change of 21% (23% among films), against a bar of 11% and 64% for predicting no change", "least_change_taken_as_resolved": "26%"}, "refractive index": {"bar": "missed, with an error in a change of 4.1% among films, against a bar of 3.5% and 19% for predicting no change", "least_change_taken_as_resolved": "7%"}, "dielectric constant κ": {"bar": "missed, with an error in a change of 37% (45% among films), against a bar of 15% and 90% for predicting no change", "least_change_taken_as_resolved": "57%"}, "Tauc gap": {"bar": "missed, with an error in a change of 23%, against a bar of 9% and 39% for predicting no change", "least_change_taken_as_resolved": "26%"}, "mean bond length": {"bar": "missed, with an error in a change of 2.7% among films, against a bar of 2% and 22% for predicting no change", "least_change_taken_as_resolved": "4%"}, "mean coordination number": {"bar": "missed, with an error in a change of 13% (15% among films), against a bar of 10% and 69% for predicting no change", "least_change_taken_as_resolved": "17%"}}}, "density_g_per_cm3": {"mean": 8.185, "standard_error": 0.097, "cells": 6}, "youngs_modulus_gpa": {"mean": 126.234, "standard_error": 7.991, "cells": 6}, "refractive_index": {"mean": 2.158, "standard_error": 0.02, "cells": 4}, "static_dielectric_constant": {"mean": 21.332, "standard_error": 1.232, "cells": 4}, "tauc_gap_ev": {"mean": 4.445, "standard_error": 0.061, "cells": 4}, "mean_coordination": {"mean": 6.151, "standard_error": 0.088, "cells": 6}, "mean_bond_length_angstrom": {"mean": 2.05, "standard_error": 0.006, "cells": 6}, "formation_energy_ev_per_atom": {"mean": -3.427, "standard_error": 0.004, "cells": 6}, "reuss_lower_bound_on_youngs_modulus_gpa": 107.978, "neighbours": {"Hf": {"O": {"number": 6.451, "median_distance_angstrom": 2.11}}, "O": {"Hf": {"number": 1.593, "median_distance_angstrom": 2.11}, "Ta": {"number": 0.852, "median_distance_angstrom": 1.999}, "Ti": {"number": 0.414, "median_distance_angstrom": 1.923}}, "Ta": {"O": {"number": 6.069, "median_distance_angstrom": 1.999}}, "Ti": {"O": {"number": 5.344, "median_distance_angstrom": 1.923}}}, "spectrum": {"note": "Near and below the gap it includes the defect states that so fast a quench leaves.", "photon_energy_ev": [3.4, 3.9, 4.4, 4.9, 5.4, 5.9, 6.4, 6.9, 7.4], "epsilon_2": [0.0, 0.0, 0.004, 0.361, 1.413, 2.45, 3.493, 4.392, 4.842]}, "notes_on_the_results": {"remarks": ["HSE06's highest filled and lowest empty levels at Γ, which may be a defect's, lie 4.52, 4.44, 4.63, 4.64 eV apart in the cells. It puts the six levels on each side of the gap 1.22 eV further apart, on average, than r²SCAN does.", "Tauc's line is fitted to the cells' mean r²SCAN spectrum of independent electrons, raised by that much, where α is 30,000 to 200,000 cm⁻¹. α first reaches 10,000 cm⁻¹ at 4.65 eV and 100,000 cm⁻¹ at 5.25 eV.", "The cells' own indices are 2.179, 2.204, 2.129, 2.120, and those cells' mean density is 8.150 g/cm³."]}, "run_times": ["melt and quench on the learned potential PET-MAD-S 1.6 (with VASP's single points, to correct its pressure), 6 runs (97 to 104 atoms): 6,813 to 10,330 s each on 4 vCPUs (AMD EPYC, Intel Xeon).", "r²SCAN+rVV10 relaxation in VASP, 6 runs (97 to 104 atoms): 703 to 1,590 s each on 16 vCPUs (AMD EPYC).", "r²SCAN response to a field in VASP, 4 runs (97 to 104 atoms): 1,321 to 2,074 s each on 16 vCPUs (AMD EPYC, Intel Xeon).", "r²SCAN+rVV10 force constants in VASP, 4 runs (97 to 104 atoms): 611 to 1,271 s each on 16 vCPUs (AMD EPYC, Intel Xeon).", "r²SCAN+rVV10 elastic constants in VASP, 6 runs (97 to 104 atoms): 944 to 2,482 s each on 16 vCPUs (AMD EPYC, Intel Xeon).", "HSE06 levels in VASP, 4 runs (97 to 104 atoms): 312 to 400 s each on 16 vCPUs (AMD EPYC).", "r²SCAN optical spectrum in VASP, 4 runs (97 to 104 atoms): 595 to 2,404 s each on 16 vCPUs (AMD EPYC)."]}